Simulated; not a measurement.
{"formula": "C28H34N4", "space_group": "P-1", "property": "effective masses", "method": {"name": "r²SCAN+rVV10 without spin–orbit coupling or phonons, as the bare bands' conductivity masses, averaged over each edge's carriers at 300 K", "program": "The DFT code and BoltzTraP2 26.3.1"}, "notes": ["A carrier's mass is the harmonic mean over directions.", "The distance to the next band is the least at one k-point, among the states within 0.1 eV of the edge.", "A density-of-states mass gives the effective density of states at 300 K, and can lie under the conductivity mass where a band isn't parabolic.", "Values are capped at 50 mₑ. A heavier mass is only rough, and the interpolation's noise can make it far too light.", "Coordinates of k are in the reciprocal axes of the conventional cell.", "The remaining notes are on the crystal's structure and ground state.", "In a crystal of molecules, the gap in r²SCAN+rVV10 was typically 35 to 45% narrower than by G₀W₀ in our tests."], "structure": {"cell": {"a": 7.024, "b": 8.627, "c": 9.593, "alpha": 81.8, "beta": 84.3, "gamma": 76.01}, "sites": [["C", "2i", -0.016, 0.212, 0.023], ["C", "2i", 0.1523, 0.2938, 0.0266], ["C", "2i", 0.173, 0.3281, 0.176], ["C", "2i", 0.1781, 0.7052, 0.4014], ["C", "2i", 0.1831, 0.8648, 0.3881], ["C", "2i", 0.2445, 0.4355, 0.5424], ["C", "2i", 0.2474, 0.6003, 0.5218], ["C", "2i", 0.2615, 0.9247, 0.4932], ["C", "2i", 0.3097, 0.3431, 0.6639], ["C", "2i", 0.3236, 0.6613, 0.6295], ["C", "2i", 0.3303, 0.8253, 0.6115], ["C", "2i", 0.3827, 0.4142, 0.7654], ["C", "2i", 0.4411, 0.0639, 0.0448], ["C", "2i", 0.4613, 0.3113, 0.8971], ["H", "2i", 0.0321, 0.8063, 0.0852], ["H", "2i", 0.0098, 0.0943, 0.0869], ["H", "2i", 0.0398, 0.4111, 0.2129], ["H", "2i", 0.1539, 0.7153, 0.935], ["H", "2i", 0.1166, 0.4096, 0.9599], ["H", "2i", 0.1201, 0.6572, 0.3203], ["H", "2i", 0.1246, 0.9458, 0.2973], ["H", "2i", 0.1902, 0.3848, 0.4612], ["H", "2i", 0.1912, 0.2176, 0.2504], ["H", "2i", 0.2662, 0.0508, 0.4809], ["H", "2i", 0.2991, 0.3802, 0.1807], ["H", "2i", 0.3079, 0.2167, 0.6855], ["H", "2i", 0.3344, 0.0128, 0.1158], ["H", "2i", 0.3906, 0.8698, 0.6935], ["H", "2i", 0.394, 0.7623, 0.1323], ["H", "2i", 0.4578, 0.9057, 0.8882], ["H", "2i", 0.4857, 0.3893, 0.9716], ["N", "2i", 0.3352, 0.2044, 0.958], ["N", "2i", 0.3901, 0.567, 0.7492]], "relaxed_in": "r²SCAN+rVV10", "starting_structure": "a measured one from the Crystallography Open Database"}, "values": {"electron_mass_mₑ": 6.4, "electron_masses_by_direction_mₑ": {"at 16° from [01−1]": 4.1, "at 9° from a": 5.5, "at 9° from [011]": 23}, "electron_density_of_states_mass_mₑ": 5.8, "effective_density_of_conduction_states_at_300_K_per_cm3": 3.5e+20, "conduction_bottom_at": "zone-boundary point k = (0.5, 0.5, 0)", "distance_to_the_next_conduction_band_eV": 0.03, "hole_mass_mₑ": 32, "hole_masses_by_direction_mₑ": {"at 24° from [101]": 20, "at 12° from [10−1]": 28, "at 10° from the normal to the ac plane": "over 50"}, "hole_density_of_states_mass_mₑ": 12, "effective_density_of_valence_states_at_300_K_per_cm3": 9.9e+20, "valence_top_at": "zone-boundary point k = (0.5, 0.5, 0)", "distance_to_the_next_valence_band_eV": 0.14}, "ground_state": {"method": "r²SCAN+rVV10", "program": "dft", "energy_above_hull_meV_per_atom": 139, "magnetic_order": "none"}, "notes_on_the_results": {"notes": ["Holes, whose edge lies at the zone-boundary point k = (0.5, 0.5, 0): 19.7 mₑ at 24° from [101], 28.0 at 12° from [10−1] and 120 at 10° from the normal to the ac plane, with a harmonic mean of 31.6. Their density-of-states mass, with all bands and valleys, is 11.6 mₑ. At the edge's own wavevector, the next band lies 0.17 eV lower. Among the states within 0.1 eV of the edge, that vertical distance falls to about 0.14 eV.", "The remaining notes are on the crystal's structure and ground state.", "Its volume ends 5% smaller than in the measured structure from which it began. The calculation leaves out thermal and zero-point expansion."], "on_the_method": {"known_error": "We have no test on crystals of molecules or on bands as narrow as its electrons' and holes', whose masses depend strongly on the functional, and whose real carriers often hop as small polarons."}}, "run_times": {"this_property": ["r²SCAN+rVV10 single point with band energies, 5 runs (66 atoms, 18 k-points): from 9 s (bands at 1 k-point) to 55 s (bands at 320 k-points) on 16 vCPUs (AMD EPYC), summing to 2.8 min.", "BoltzTraP2, band interpolation and Boltzmann transport (66 atoms, 4 bands, 258 irreducible k-points): 3 s on 4 vCPUs (AMD EPYC).", "Together these used 45 vCPU-minutes."]}}